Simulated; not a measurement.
{"formula": "Tl2Ti(BO3)2", "space_group": "R-3m", "property": "spin–orbit splittings at the band edges", "method": {"name": "r²SCAN with spin–orbit coupling", "program": "dft", "known_error": "In our tests on 11 semiconductors with no atom heavier than tellurium, r²SCAN's split-off energies were typically 5% under the measured ones (in Carrier and Wei, arXiv:cond-mat/0403409), while its gaps are usually too narrow, and its spin splittings have had only one test against measurement (Sakano et al., arXiv:1205.3005)."}, "notes": ["The bands, and so the gap, were made self-consistent with spin–orbit coupling, with no atom moved.", "The crystal has an inversion, which with time reversal keeps every level twofold, so no band's spins are split.", "The remaining notes are on the crystal's structure and ground state.", "The gap in r²SCAN+rVV10 is typically 20 to 30% too narrow, by our tests."], "caution": "The crystal's structure or ground state is in some doubt; see the notes after the results.", "values": {"r²SCAN_gap_without_the_coupling_eV": 2.6, "r²SCAN_gap_with_the_coupling_eV": 2.6, "valence_top_at": "Γ", "conduction_bottom_at": "Γ", "valence_spin_splitting_meV": 0, "valence_spin_splitting_coefficient_α_eV_Å": 0, "conduction_spin_splitting_meV": 0, "conduction_spin_splitting_coefficient_α_eV_Å": 0}, "structure": {"cell": {"a": 5.122, "c": 19.094}, "sites": [["Tl", "6c", 0, 0, 0.2126], ["Ti", "3a", 0, 0, 0], ["B", "6c", 0, 0, 0.3911], ["O", "18h", 0.1547, 0.8453, 0.6069]], "relaxed_in": "r²SCAN+rVV10", "starting_structure": "a calculated one, made by putting other elements into a structure from the Materials Project or the Crystallography Open Database and relaxing it with the learned potential PET-OMat"}, "ground_state": {"method": "r²SCAN+rVV10", "program": "dft", "energy_above_hull_meV_per_atom": 13, "magnetic_order": "none"}, "notes_on_the_results": {"notes": ["Without the coupling, neither edge is a threefold level that lies clear of the other bands, so no split-off energy is given.", "The remaining notes are on the crystal's structure and ground state.", "The crystal's strongest bonds, judged by their lengths, formed layers before its relaxation, and now form a three-dimensional network."]}, "run_times": {"this_property": ["r²SCAN single point, 2 runs (11 atoms): 5 s (320 k-points) and 7 s (108 k-points) on 4 vCPUs (AMD EPYC).", "r²SCAN single point with band energies, 2 runs (11 atoms, 108 k-points): 4 s (bands at 13 k-points) and 5 s (bands at 60 k-points) on 4 vCPUs (AMD EPYC).", "r²SCAN+SOC single point with band energies (11 atoms, 108 k-points, with a search for the band edges over many further k-points): 7 s on 16 vCPUs (Intel Xeon).", "Together these used 3.3 vCPU-minutes."]}}